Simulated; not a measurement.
{"formula": "Ca2Mg3Au2In", "space_group": "Cm", "property": "orbital make-up of the electronic states", "method": {"name": "r²SCAN, with Löwdin's projections of the states", "program": "our DFT code", "known_error": "In our tests on 61 crystals, our DFT code and VASP agreed within 0.05 eV on a centre and 1 point on a share nine times in ten, but another choice of orbitals often changes a share by 10 to 60% of itself, and typically moves a centre by 0.1 eV, or by 0.3 for an early metal's d and 0.7 for a metal's p."}, "notes": ["Our DFT code projects the states on free atoms' orbitals, made orthogonal by Löwdin's method, and our own script averages over energy, so counts and shares are approximate.", "A shell's centre is the mean energy of the middle 80% of its filled states, over all its element's atoms, and its marks are the means around their 10% and 90% points. Its count includes its share of the bonds, so a formally empty shell has one too.", "Energies are from the Fermi level, and states are counted down to −12 eV, or −17 for In 5s and In 5p. A shell may have gaps between its marks, so its centre is a mean and needn't be a level. Weight in a distant band can pull a mark far out, and the centre too.", "Densities of states are of both spins, and are converged to about 5%, except beside narrow peaks and in dips. Those at the Fermi level are averaged over about 0.1 eV, so beside a steep edge they take in its tail.", "The empty d shell of Ca is projected on for the shares, and not for the counts.", "The d shell of Ca is wide enough to take in part of the neighbours' states, so its weight at the Fermi level can be too high.", "These states are calculated without spin–orbit coupling, which would split Au 5d and In 5p."], "caution": "Some of these results are doubtful; see the notes after them.", "values": {"filled_shells": {"Au 5d": {"electrons_per_atom": 9.8, "centre_eV": -5.11, "lower_mark_eV": -5.5, "upper_mark_eV": -4.7}, "In 5s": {"electrons_per_atom": 1.6, "centre_eV": -5.5, "lower_mark_eV": -7.8, "upper_mark_eV": -1.9}, "In 5p": {"electrons_per_atom": 3.2, "centre_eV": -2.23, "lower_mark_eV": -5.6, "upper_mark_eV": -0.4}}, "states_at_the_fermi_level_per_eV_per_atom": 0.46, "mean_states_per_eV_per_atom_in_ranges_from_the_fermi_level": {"−1.5 to 0 eV": 0.41, "−0.3 to 0 eV": 0.43, "0 to 0.3 eV": 0.46, "0 to 1.5 eV": 0.38}, "shares_at_the_fermi_level_percent": {"Ca 3d": 27, "In 5p": 20, "Au 5d": 2, "In 5s": 1, "the rest": 50}, "states_at_the_fermi_level_per_eV_per_atom_of_its_element": {"Ca 3d": 0.49, "Au 5d": 0.046, "In 5s": 0.042, "In 5p": 0.72}}, "structure": {"cell": {"a": 10.587, "b": 4.354, "c": 8.226, "beta": 90.43}, "sites": [["Ca", "2a", 0, 0, 0], ["Ca", "2a", 0.1172, 0, 0.5061], ["Mg", "2a", 0.4014, 0, 0.6993], ["Mg", "2a", 0.4058, 0, 0.3106], ["Mg", "2a", 0.7142, 0, 0.1962], ["Au", "2a", 0.2898, 0, 0.0087], ["Au", "2a", 0.8315, 0, 0.5009], ["In", "2a", 0.6964, 0, 0.8062]], "relaxed_in": "r²SCAN", "starting_structure": "a calculated one from the Open Quantum Materials Database"}, "ground_state": {"method": "r²SCAN", "program": "our DFT code", "energy_above_hull_meV_per_atom": 27, "magnetic_order": "none"}, "notes_on_the_results": {"notes": ["Within 1.5 eV of the Fermi level the density of states, per eV and atom and averaged over about 0.1 eV, is highest (0.55) at −0.65 eV. It stays above half of that from −2.33 to +1.13 eV, which reaches beyond those 1.5 eV. Within 1.5 eV of the Fermi level it is lowest (0.23) at +1.30 eV.", "The rest of the states lies in shells that aren't named, such as most elements' outer s, or in no orbital, as between the atoms. At the Fermi level it is so large that the named shells are a poor description. Most metals' empty p shells aren't projected on, so their neighbours' counts and shares take in part of that weight."]}, "run_times": {"this_property": ["Our DFT code, r²SCAN single point with density of states, 2 runs (8 atoms, 405 k-points, 2,048-point k-mesh for the density of states): 62 to 75 s each on 16 vCPUs (AMD EPYC).", "Of these, the runs added for the analysis of the shells (methods run: r²SCAN) used 17 vCPU-minutes.", "Of these, the runs added for the analysis of the Fermi level (methods run: r²SCAN) used 20 vCPU-minutes.", "A calculation may also rest on runs that weren't added for it."]}}